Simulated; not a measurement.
{"formula": "CuZn2SbSe4", "space_group": "I-42m", "property": "phonon spectrum", "method": {"name": "harmonic phonons by finite displacements in r²SCAN+rVV10", "program": "Our DFT code for the forces and phonopy 4.13 for the interpolation, with our own scripts for the force constants and sums", "known_error": "In our tests of r²SCAN, 11 of 136 crystals with a measured structure had an imaginary mode, and in 7 crystals whose lowest mode was at 20i to 73i cm⁻¹, VASP's lay within 9 cm⁻¹ of it."}, "notes": ["The force constants are from frozen waves at 4 distinct wavevectors, on a superlattice that is at least 11 Å across.", "The LO–TO splitting is from Born charges and ε∞ found by perturbation theory in our DFT code with r²SCAN.", "The optical frequencies at Γ are without the shift of the longitudinal modes.", "The zone's boundary is listed only where a wave doubles the cell.", "The dispersion's lines are in the reciprocal axes of the conventional cell, and run from Γ up to the wave that doubles the primitive cell. A point with * is interpolated, which is least sure for the lowest branches, and can make a real mode imaginary. At ζ = 0 the longitudinal modes have their shift for that direction.", "A negative frequency is an imaginary one.", "Wavevectors q are in the reciprocal axes of the conventional cell.", "The values leave out spin–orbit coupling.", "The remaining notes are on the crystal's structure and ground state.", "r²SCAN+rVV10 puts Cu's and Ag's filled d levels too high, so such a compound's gap is typically 0.6 to 1.1 eV too narrow, and can close."], "caution": "Some of these results are doubtful; see the notes after them.", "structure": {"cell": {"a": 5.808, "c": 11.644}, "sites": [["Cu", "2a", 0, 0, 0], ["Zn", "4d", 0, 0.5, 0.25], ["Sb", "2b", 0, 0, 0.5], ["Se", "8i", 0.2212, 0.2212, 0.1343]], "relaxed_in": "r²SCAN+rVV10", "starting_structure": "a calculated one from the Alexandria database"}, "values": {"has_imaginary_modes": true, "most_imaginary_frequency_cm-1": -33, "most_imaginary_at": "q = (0, 0, 1)", "highest_frequency_cm-1": 221, "optical_frequencies_at_gamma_cm-1": [42, 42, 66, 66, 70, 74, 142, 142, 153, 153, 158, 170, 170, 172, 182, 188, 188, 198, 203, 203, 212], "highest_longitudinal_frequency_at_gamma_cm-1": 221, "frequencies_at_zone_boundary_cm-1": {"q = (0, 0, 1)": [-33, -33, 48, 48, 51, 54, 54, 67, 99, 107, 137, 137, 164, 164, 179, 180, 182, 190, 196, 196, 200, 200, 203, 218], "q = (1/2, 0, 1/2)": [-20, 12, 44, 57, 60, 61, 75, 77, 107, 107, 133, 143, 146, 154, 156, 168, 183, 189, 193, 195, 200, 208, 211, 216], "q = (1/2, 1/2, 0)": [3, 12, 38, 43, 48, 50, 57, 76, 120, 120, 124, 143, 153, 158, 168, 183, 187, 188, 195, 195, 197, 204, 206, 212]}, "dispersion_cm-1": {"(ζ, 0, 0)": {"ζ = 0": [0, 0, 0, 42, 48, 66, 66, 70, 74, 142, 151, 153, 153, 158, 170, 170, 172, 183, 188, 197, 198, 203, 212, 213], "ζ = 1/4*": [-21, 17, 47, 52, 52, 61, 67, 70, 76, 133, 147, 148, 151, 155, 163, 167, 181, 182, 192, 194, 201, 206, 211, 214], "ζ = 1/2*": [-15, 34, 34, 56, 61, 64, 73, 75, 100, 115, 133, 136, 150, 155, 159, 165, 183, 189, 193, 194, 202, 208, 210, 215], "ζ = 3/4*": [15, 28, 37, 49, 55, 58, 58, 70, 101, 115, 135, 138, 149, 160, 169, 174, 184, 190, 195, 199, 201, 205, 205, 215], "ζ = 1": [-33, -33, 48, 48, 51, 54, 54, 67, 99, 107, 137, 137, 164, 164, 179, 180, 182, 190, 196, 196, 200, 200, 203, 218]}, "(ζ, ζ, 0)": {"ζ = 0": [0, 0, 0, 42, 48, 66, 66, 70, 74, 142, 151, 153, 153, 158, 170, 170, 172, 183, 188, 197, 198, 203, 212, 213], "ζ = 1/12*": [-9, 10, 23, 41, 53, 64, 65, 69, 74, 141, 149, 151, 153, 157, 167, 170, 175, 182, 189, 197, 198, 204, 211, 213], "ζ = 1/8*": [-9, 14, 33, 41, 55, 63, 66, 69, 75, 138, 148, 151, 153, 155, 165, 171, 177, 182, 190, 197, 199, 204, 211, 213], "ζ = 1/4*": [21, 22, 39, 46, 57, 58, 70, 73, 79, 125, 145, 147, 151, 156, 159, 175, 181, 182, 192, 197, 203, 204, 209, 213], "ζ = 3/8*": [18, 25, 41, 42, 52, 53, 58, 76, 101, 120, 137, 143, 154, 156, 165, 182, 183, 185, 193, 197, 200, 204, 207, 212], "ζ = 1/2": [3, 12, 38, 43, 48, 50, 57, 76, 120, 120, 124, 143, 153, 158, 168, 183, 187, 188, 195, 195, 197, 204, 206, 212]}, "(0, 0, ζ)": {"ζ = 0": [0, 0, 0, 42, 42, 66, 66, 70, 74, 142, 142, 153, 153, 166, 170, 172, 183, 188, 188, 190, 198, 203, 203, 221], "ζ = 1/4*": [-13, -13, 28, 43, 43, 64, 64, 67, 73, 142, 142, 155, 155, 158, 171, 173, 186, 189, 189, 191, 197, 203, 203, 220], "ζ = 1/2*": [-24, -24, 45, 45, 54, 60, 60, 62, 70, 140, 140, 142, 159, 159, 174, 175, 186, 191, 191, 195, 197, 203, 203, 220], "ζ = 3/4*": [-31, -31, 47, 47, 54, 56, 56, 68, 80, 124, 138, 138, 163, 163, 177, 177, 184, 192, 194, 194, 201, 201, 201, 219], "ζ = 1": [-33, -33, 48, 48, 51, 54, 54, 67, 99, 107, 137, 137, 164, 164, 179, 180, 182, 190, 196, 196, 200, 200, 203, 218]}}, "density_of_states": {"bin_width_cm-1": 20, "percent_of_modes": [3, 5, 13, 11, 1, 3, 7, 14, 6, 19, 15], "percent_imaginary": 2.8}, "mean_frequency_cm-1": null, "zero_point_energy_meV_per_atom": null, "vibrational_entropy_J_per_K_mol_atoms": null, "isochoric_heat_capacity_J_per_K_mol_atoms": null}, "ground_state": {"method": "r²SCAN+rVV10", "program": "our DFT code", "energy_above_hull_meV_per_atom": 135, "magnetic_order": "none"}, "notes_on_the_results": {"notes": ["There are imaginary modes at 2 of the 4 wavevectors that were calculated. The lowest calculated mode is 33i cm⁻¹ at the zone-boundary point q = (0, 0, 1). It has 63% of its kinetic energy on Se, 23% on Zn and 15% on Sb, and moves the atoms mostly perpendicular to c. So the crystal would distort at 0 K, unless zero-point motion prevents it. Heat can make such a structure stable, which harmonic phonons can't show.", "The sums over the modes don't count as values, since they need every mode to be real. With every imaginary mode, which is 2.8% of all, taken as a real one of the same size, the sums over the zone give a mean frequency of 129 cm⁻¹, a zero-point energy of 24.1 meV per atom, and at 298 K an entropy of 42.6 and a heat capacity of 24.0 J/(K·mol of atoms)."]}, "run_times": {"this_property": ["Our DFT code, r²SCAN+rVV10 single point (8 atoms, 256 k-points): 33 s on 4 vCPUs (Intel Xeon).", "Our DFT code, r²SCAN+rVV10 single point, 34 runs: from 11 s (8 atoms, 256 k-points) to 89 s (16 atoms, 128 k-points) on 16 vCPUs, summing to 19 min.", "Our DFT code, r²SCAN DFPT permittivity and Born charges with their ground state (8 atoms, 147 k-points, further k-points of its own for the field's response): 16 s on 16 vCPUs (AMD EPYC).", "phonopy, phonon spectrum and thermal properties from given force constants (8 atoms): 2 s on 4 vCPUs (AMD EPYC).", "phonopy, phonon density of states from given force constants (8 atoms): 1 s on 4 vCPUs (AMD EPYC).", "phonopy, phonon dispersion from given force constants (8 atoms): 2 s on 4 vCPUs (AMD EPYC).", "Together these used 5.1 vCPU-hours."]}}